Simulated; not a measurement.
{"formula": "Ca5(PO4)3F", "space_group": "P6_3/m", "property": "the elastic constants, and the bulk, shear and Young's moduli", "method": {"name": "small strains, starting from the crystal as relaxed in RPBE", "program": "our DFT code", "run_in": "RPBE", "as_run": ["Our DFT code strained the relaxed crystal, in RPBE."], "by_quantity": ["bulk modulus: RPBE, Hill's mean"], "in_general": "The cell is strained slightly along each independent direction, its atoms are relaxed, and the elastic constants are read from the stresses, in the ground state's own method and magnetic order. The moduli are Hill's means for a dense polycrystal at 0 K. They say how a perfect crystal gives at first, and nothing of when it yields or breaks. Our DFT code, VASP or ABINIT gives the forces and stresses, and our own scripts fit the constants to them. Outside our DFT code they also relax the atoms, and they correct VASP's stress for its cutoff."}, "notes": ["Our DFT code strained the relaxed crystal, in RPBE."], "structure": {"cell": {"a": 9.679, "c": 6.979}, "sites": [["Ca", "4f", "1/3", "2/3", 0.0015], ["Ca", "6h", -0.0054, 0.243, 0.25], ["P", "6h", 0.399, 0.3709, 0.25], ["O", "6h", 0.155, 0.6659, 0.25], ["O", "6h", 0.537, 0.1236, 0.25], ["O", "12i", 0.0807, 0.3403, 0.5703], ["F", "2a", 0, 0, 0.25]], "relaxed_in": "RPBE", "starting_structure": "a measured one from the Crystallography Open Database"}, "values": {"bulk_modulus_in_GPa": 68, "shear_modulus_in_GPa": 35, "Young's_modulus_in_GPa": 90}, "notes_on_the_results": {"notes": ["Elastic constants in GPa (atoms relaxed under strains of about 1%, x along a and y in the plane of a and b): C₁₁ = 107, C₁₂ = 26.6, C₁₃ = 55.9, C₃₃ = 142, C₄₄ = 33.3.", "A polycrystal, by Hill's mean: bulk modulus 67.8 GPa, shear modulus 35.3 GPa, Young's modulus 90.2 GPa, Poisson's ratio 0.28."]}, "run_times": {"this_calculation": ["Our DFT code, RPBE relaxation in a fixed cell for the elastic constants, 5 runs (42 atoms, 45 k-points): from 12 s (3 steps) to 49 s (6 steps) on 16 vCPUs, summing to 2.2 min."]}}